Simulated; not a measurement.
{"formula": "MgCoSb", "space_group": "R-3m", "property": "Bader charges", "method": {"name": "r²SCAN, with Bader's analysis of the density", "program": "our DFT code", "known_error": "In our tests on over 100 crystals, our DFT code's and VASP's mean charges of an element differed by 0.01 e in the median, and by about 0.3 e at most, in perchlorates, where our DFT code's match a calculation with all the electrons."}, "notes": ["Sites are numbered by element in the order of the structure's list, and are given only where an element's atoms differ by 0.05 e or more.", "A Bader charge is not an oxidation state: in a salt it's usually smaller, and in an alloy it also counts how the atoms share the space.", "Our own script averages the atoms' charges, and gives any maximum of the density on a bond between two like atoms of a non-metal or metalloid to those atoms.", "Electrons between the atoms, as in an electride, count as an atom's unless the density has a maximum there.", "The values leave out spin–orbit coupling.", "The remaining notes are on the crystal's structure and ground state.", "r²SCAN puts the magnetic metals Cr, Fe and Co too low in energy beside many of their compounds, so one that has been made can seem unstable, most of all where that element is among its competing phases.", "r²SCAN can give a metal moments that are too large, or that the real one lacks, and can choose the wrong order."], "caution": "The crystal's structure or ground state is in some doubt; see the notes after the results.", "structure": {"cell": {"a": 4.318, "c": 20.074}, "sites": [["Mg", "6c", 0, 0, 0.2382], ["Co", "6c", 0, 0, 0.3699], ["Sb", "3a", 0, 0, 0], ["Sb", "3b", 0, 0, 0.5]], "relaxed_in": "r²SCAN", "starting_structure": "a calculated one from the Alexandria database"}, "values": {"mean_charges_e": {"Mg": 1.6, "Co": -0.53, "Sb": -1.07}, "charges_of_unlike_sites_e": {"Sb1": -0.51, "Sb2": -1.63}, "mean_basin_volumes_Å3": {"Mg": 6.0, "Co": 15.9, "Sb": 32.1}}, "ground_state": {"method": "r²SCAN", "program": "our DFT code", "energy_above_hull_meV_per_atom": 165, "magnetic_order": "antiferromagnetic"}, "notes_on_the_results": {"notes": ["The remaining notes are on the crystal's structure and ground state.", "Another structure of this formula, one from Alexandria in space group P4/nmm, lies 68 meV per atom below the crystal.", "In its magnetic order, a distortion strains the crystal by up to 0.3% and shifts atoms by up to 0.02 Å, which is averaged out in the structure that is given."]}, "run_times": {"this_property": ["Our DFT code, r²SCAN single point with Bader charges (12 atoms, 432 k-points, spin-polarised): 63 s on 16 vCPUs (Intel Xeon)."]}}